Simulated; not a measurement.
{"material": "α-FeSi₂ on Ga₂AsSb(110)", "family": "semiconductors under one contact", "design": {"semiconductor": "Ga2AsSb", "face": "(110)", "contact": "alpha-FeSi2"}, "name": "α-FeSi₂ on Ga₂AsSb(110)", "semiconductor": "Ga2AsSb", "semiconductor_face": "(110)", "contact": "alpha-FeSi2", "contact_structure": "tetragonal", "contact_space_group": "P4/mmm", "spin": "none, so any magnetic order is left out", "terminating_element": null, "segregated_element": null, "method": "Periodic cells of alternating semiconductor and contact, each with two interfaces and its own orientation of the contact, which takes the strain. The learned potential PET-MAD chose each cell's endings and arrangement. Our DFT code then relaxed all but the semiconductor's middle in r²SCAN (PAW, 480 eV). A barrier joins r²SCAN's Fermi level to the bulk's HSE06 band edges through the electrostatic potential in that middle, with spin–orbit coupling in the valence edge. It and the interface energy are means of the cell's two interfaces. The interface energy is against the bulk semiconductor and the strained contact, whose strain energy is the learned potential's, at the chemical potentials given, which are in the middle of any range that is left free, and against the pure element for any added atoms. That with no reservoir has each cell at the potentials that favour it least, of those that the two crystals allow with the difference between the two mixed elements held as given. A relaxation has settled once its forces are under 0.12 eV/Å and the next step promises under 0.03 eV, or once they are under 0.35 eV/Å and two steps have gained under 0.03 eV.", "check_against_measurements": {"summary": "The calculated electron barriers were compared with 84 published values, for cleanly laid metals and a few silicides on 16 semiconductors, and their difference between two semiconductors under one contact was 0.42 eV off (root mean square), or 0.38 eV without two partly finished cases. Diamond, SiC, GaN and ZnO were then set aside, as their barriers had been 0.6 to 1.2 eV off in separate checks of changing the contact, and on the other eleven it was 0.30 eV off, against 0.58 eV for predicting none, with barriers that were 0.16 eV too low on average, and nearly 0.4 eV on ZnS, ZnTe and CdTe. The difference between two contacts on one III–V crystal was worse than predicting none, and so was that between two nitrides or other such compounds on Si or Ge. On Ge, counting a later comparison, six of the seven contacts that were calculated under 0.35 eV measure 0.49 to 0.60. The ordered alloys, InAs, GaSb, AlSb, AlP, BP, BAs, BeTe, CdSe, the polar faces of CdS, compound contacts on any of these but Si and Ge, hole barriers, interface energies and the effect of changing the face are unchecked.", "properties": {"electron barrier": {"bar": "missed, with an error in a change of 0.42 eV, against a bar of 0.40 and 1.50 for predicting no change, once two partly finished cases are counted", "least_change_taken_as_resolved": "0.45 eV"}}, "failed": {"a barrier's change between two contacts on one III–V crystal": "an error in a change of 0.22 eV, against a bar of 0.40 and 0.17 for predicting no change", "a barrier's change between two nitrides or other such compounds on Si or Ge": "an error in a change of 0.36 eV, against a bar of 0.40 and 0.26 for predicting no change"}}, "notes": ["arsenic's chemical potential is against its layers as r²SCAN relaxed them, which lie much further apart than in grey arsenic", "every interface is clean and at 0 K; the search lets the outer 3 to 4 Å of each crystal mix, which for a reactive metal can take up most or all of the contact, as that may be only 11 Å thick", "the search is short and can miss the lowest arrangement, and the barriers have no image lowering or band bending", "the k-mesh is shifted to leave out the zone's centre, so states at a band's very edge aren't sampled; a negative barrier means that the Fermi level lies in the band, and its size is rough", "VASP supplied the band edges' small steps from the k-mesh to the true extrema, and the spin–orbit shift", "the two mixed elements' chemical potentials differ as the energies of formation of GaAs and GaSb do, or as nearly as the contact allows", "Ga₂AsSb is an ordered crystal, which stands for the alloy with equal parts", "a parent compound's calculated gap is 0.2 to 0.4 eV too narrow, so this crystal's is probably narrower than the real alloy's"], "caution": "Some of these results are doubtful; see the notes after them.", "electron_barrier_eV": 0.29, "hole_barrier_eV": 0.12, "hse06_band_gap_eV": 0.41, "interface_energy_J_per_m2": 1.49, "interface_energy_with_no_reservoir_J_per_m2": 1.78, "values_are": "means over the cells", "cells_without_a_result": 0, "barrier_standard_error_eV": 0.14, "barrier_standard_error_is": "from these cells' scatter", "chemical_potentials_against_the_elements_eV": {"Ga": -0.2, "As": -0.63, "Sb": -0.2, "Fe": -0.32, "Si": -0.16}, "cells": [{"contact_face": "(001)", "contact_strains_percent": [4.4, -1.6], "area_angstrom2": 74.0, "formula": "As18Fe40Ga40Sb21Si61", "electron_barrier_eV": 0.43, "hole_barrier_eV": -0.02, "interface_energy_J_per_m2": 1.67, "depth_of_the_deepest_atom_whose_bonding_differs_from_the_bulks_angstrom": 3.9, "k_mesh": [4, 2, 1], "largest_force_eV_per_angstrom": 0.057, "relaxation_settled": true, "thickest_mixed_layer_angstrom": 0.0, "contact_atoms": 101, "contact_atoms_over_3.6_angstrom_from_the_semiconductors": 63, "structure_from_the_learned_potential": {"lattice_angstrom": [[0.0, 5.905, 0.0], [-12.527, 0.0, 0.0], [-2.971, -2.373, 43.597]], "species": ["Si", "Si", "Si", "Si", "Si", "Si", "Si", "Si", "Si", "Si", "Fe", "Fe", "Fe", "Fe", "Fe", "Fe", "Fe", "Fe", "Fe", "Fe", "Ga", "Sb", "Ga", "Ga", "Ga", "Ga", "Sb", "Sb", "As", "As", "As", "Ga", "Ga", "Sb", "Ga", "Ga", "Ga", "Sb", "Sb", "As", "Ga", "As", "Ga", "As", "Ga", "Ga", "Sb", "Ga", "Sb", "Ga", "Sb", "As", "Ga", "As", "Ga", "As", "Ga", "Ga", "Sb", "Ga", "Sb", "Ga", "Sb", "As", "Ga", "As", "Ga", "As", "Ga", "Ga", "Sb", "Ga", "Sb", "Ga", "Sb", "As", "As", "As", "Ga", "Ga", "Ga", "Ga", "Sb", "Ga", "Sb", "Ga", "Sb", "As", "Ga", "Ga", "As", "As", "Ga", "Sb", "Sb", "Ga", "Ga", "Sb", "Ga", "Si", "Fe", "Fe", "Fe", "Fe", "Fe", "Fe", "Fe", "Fe", "Fe", "Fe", "Si", "Si", "Si", "Si", "Si", "Si", "Si", "Si", "Si", "Si", "Si", "Si", "Si", "Si", "Si", "Si", "Si", "Si", "Si", "Si", "Fe", "Fe", "Fe", "Fe", "Fe", "Fe", "Fe", "Fe", "Fe", "Fe", "Si", "Si", "Si", "Si", "Si", "Si", "Si", "Si", "Si", "Si", "Si", "Si", "Si", "Si", "Si", "Si", "Si", "Si", "Si", "Si", "Fe", "Fe", "Fe", "Fe", "Fe", "Fe", "Fe", "Fe", "Fe", "Fe", "Si", "Si", "Si", "Si", "Si", "Si", "Si", "Si", "Si", "Si"], "cartesian_positions_angstrom": [[-11.342, 5.432, -14.596], [-10.047, 3.134, -14.603], [-1.304, 4.315, -14.534], [-6.279, 1.926, -14.509], [-2.568, 0.818, -14.498], [-0.081, 1.942, -14.513], [-7.555, 4.325, -14.477], [-5.033, 5.544, -14.475], [-3.795, 3.121, -14.485], [-8.785, 0.745, -14.496], [-10.713, 1.318, -13.439], [-11.926, 3.706, -13.339], [-0.68, 6.069, -13.315], [-9.487, 4.878, -13.268], [-3.154, 4.943, -13.28], [-5.646, 3.719, -13.301], [-8.184, 2.539, -13.32], [-6.906, 6.083, -13.176], [-1.934, 2.572, -13.216], [-4.418, 1.381, -13.067], [-11.326, 5.678, -11.71], [-10.13, 2.863, -11.68], [-3.685, 3.263, -11.614], [-1.012, 4.095, -11.614], [-5.126, 5.439, -11.601], [-8.15, 5.204, -11.398], [-6.501, 2.077, -11.524], [-2.322, 0.768, -11.421], [-12.318, 4.787, -9.492], [-4.378, 4.455, -9.438], [-8.318, 4.505, -9.065], [-10.448, 3.292, -9.125], [-6.334, 3.106, -9.072], [-2.102, 1.754, -7.593], [-3.933, 5.827, -7.282], [-0.202, 5.92, -7.268], [-8.344, 5.957, -7.134], [-10.51, 1.474, -7.289], [-6.154, 1.38, -7.201], [-8.351, 4.429, -5.22], [-10.439, 3.055, -5.22], [-4.176, 4.429, -5.22], [-6.264, 3.055, -5.22], [-12.527, 4.429, -5.22], [-2.088, 3.055, -5.22], [-8.351, 5.803, -3.132], [-10.439, 1.476, -3.132], [-4.176, 5.803, -3.132], [-6.264, 1.476, -3.132], [-12.527, 5.803, -3.132], [-2.088, 1.476, -3.132], [-8.351, 4.429, -1.044], [-10.439, 3.055, -1.044], [-4.176, 4.429, -1.044], [-6.264, 3.055, -1.044], [-12.527, 4.429, -1.044], [-2.088, 3.055, -1.044], [-8.351, 5.803, 1.044], [-10.439, 1.476, 1.044], [-4.176, 5.803, 1.044], [-6.264, 1.476, 1.044], [-12.527, 5.803, 1.044], [-2.088, 1.476, 1.044], [-8.351, 4.429, 3.132], [-10.439, 3.055, 3.132], [-4.176, 4.429, 3.132], [-6.264, 3.055, 3.132], [-12.527, 4.429, 3.132], [-2.088, 3.055, 3.132], [-8.351, 5.803, 5.22], [-10.439, 1.476, 5.22], [-4.176, 5.803, 5.22], [-6.264, 1.476, 5.22], [-12.527, 5.803, 5.22], [-2.088, 1.476, 5.22], [-0.005, 4.394, 7.232], [-8.292, 4.413, 7.307], [-4.237, 4.443, 7.33], [-10.382, 3.086, 7.277], [-2.147, 3.098, 7.286], [-6.269, 2.916, 7.44], [-12.525, 5.933, 9.144], [-10.332, 1.364, 9.248], [-4.364, 5.921, 9.372], [-2.154, 1.473, 9.333], [-8.132, 5.767, 9.41], [-6.301, 1.693, 9.798], [-12.484, 4.507, 11.111], [-10.52, 3.071, 11.136], [-2.076, 3.278, 11.179], [-3.957, 4.763, 11.552], [-8.525, 4.344, 11.583], [-12.368, 5.207, 13.447], [-6.539, 0.779, 13.443], [-10.749, 2.076, 13.577], [-5.219, 4.083, 13.648], [-9.338, 5.449, 13.64], [-1.816, 2.863, 13.737], [-3.013, 5.679, 13.766], [-7.957, 3.287, 13.9], [-8.623, 1.406, 15.07], [-6.19, 2.594, 15.236], [-11.116, 6.081, 15.232], [-1.178, 4.879, 15.319], [-4.917, 6.078, 15.363], [-7.398, 4.949, 15.339], [-9.847, 3.718, 15.348], [-3.628, 3.708, 15.394], [-12.399, 2.545, 15.384], [-2.41, 1.322, 15.494], [-11.778, 4.334, 16.534], [-0.481, 0.748, 16.548], [-9.263, 5.558, 16.534], [-4.305, 1.944, 16.563], [-6.781, 0.837, 16.55], [-10.501, 1.936, 16.561], [-5.528, 4.321, 16.582], [-8.017, 3.13, 16.566], [-3.039, 5.438, 16.643], [-1.746, 3.14, 16.654], [-0.485, 0.758, 18.907], [-11.765, 4.319, 18.898], [-10.51, 1.945, 18.909], [-3.016, 5.479, 18.955], [-1.751, 3.131, 18.958], [-6.78, 0.778, 18.908], [-5.528, 4.306, 18.923], [-4.285, 1.947, 18.916], [-9.266, 5.51, 18.897], [-8.02, 3.124, 18.913], [-1.118, 4.904, 20.318], [-12.389, 2.543, 20.297], [-11.138, 6.087, 20.298], [-3.646, 3.713, 20.322], [-2.383, 1.354, 20.306], [-7.4, 4.906, 20.289], [-6.153, 2.538, 20.306], [-4.901, 6.079, 20.308], [-9.89, 3.726, 20.281], [-8.645, 1.362, 20.306], [-0.493, 0.776, 21.657], [-11.766, 4.318, 21.657], [-10.517, 1.959, 21.659], [-3.012, 5.492, 21.663], [-1.752, 3.13, 21.66], [-6.775, 0.768, 21.665], [-5.526, 4.31, 21.664], [-4.271, 1.943, 21.663], [-9.272, 5.495, 21.66], [-8.023, 3.138, 21.662], [-0.495, 0.758, 23.983], [-11.765, 4.31, 23.987], [-10.513, 1.945, 23.991], [-3.015, 5.476, 23.986], [-1.755, 3.12, 23.983], [-6.772, 0.764, 23.994], [-5.525, 4.299, 23.99], [-4.273, 1.936, 23.987], [-9.265, 5.49, 23.992], [-8.021, 3.122, 23.994], [-1.127, 4.892, 25.343], [-12.391, 2.535, 25.331], [-11.137, 6.079, 25.354], [-3.646, 3.709, 25.34], [-2.389, 1.344, 25.326], [-7.394, 4.897, 25.349], [-6.148, 2.534, 25.364], [-4.899, 6.073, 25.348], [-9.887, 3.716, 25.354], [-8.639, 1.355, 25.372], [-0.497, 0.767, 26.69], [-11.761, 4.298, 26.741], [-10.515, 1.952, 26.754], [-3.029, 5.486, 26.731], [-1.762, 3.114, 26.689], [-6.768, 0.758, 26.75], [-5.528, 4.314, 26.742], [-4.272, 1.941, 26.723], [-9.261, 5.483, 26.742], [-8.015, 3.14, 26.756]]}, "structure_relaxed_in_r2scan": {"lattice_angstrom": [[0.0, 5.905, 0.0], [-12.527, 0.0, 0.0], [-2.969, -2.356, 43.683]], "species": ["Si", "Si", "Si", "Si", "Si", "Si", "Si", "Si", "Si", "Si", "Fe", "Fe", "Fe", "Fe", "Fe", "Fe", "Fe", "Fe", "Fe", "Fe", "Ga", "Sb", "Ga", "Ga", "Ga", "Ga", "Sb", "Sb", "As", "As", "As", "Ga", "Ga", "Sb", "Ga", "Ga", "Ga", "Sb", "Sb", "As", "Ga", "As", "Ga", "As", "Ga", "Ga", "Sb", "Ga", "Sb", "Ga", "Sb", "As", "Ga", "As", "Ga", "As", "Ga", "Ga", "Sb", "Ga", "Sb", "Ga", "Sb", "As", "Ga", "As", "Ga", "As", "Ga", "Ga", "Sb", "Ga", "Sb", "Ga", "Sb", "As", "As", "As", "Ga", "Ga", "Ga", "Ga", "Sb", "Ga", "Sb", "Ga", "Sb", "As", "Ga", "Ga", "As", "As", "Ga", "Sb", "Sb", "Ga", "Ga", "Sb", "Ga", "Si", "Fe", "Fe", "Fe", "Fe", "Fe", "Fe", "Fe", "Fe", "Fe", "Fe", "Si", "Si", "Si", "Si", "Si", "Si", "Si", "Si", "Si", "Si", "Si", "Si", "Si", "Si", "Si", "Si", "Si", "Si", "Si", "Si", "Fe", "Fe", "Fe", "Fe", "Fe", "Fe", "Fe", "Fe", "Fe", "Fe", "Si", "Si", "Si", "Si", "Si", "Si", "Si", "Si", "Si", "Si", "Si", "Si", "Si", "Si", "Si", "Si", "Si", "Si", "Si", "Si", "Fe", "Fe", "Fe", "Fe", "Fe", "Fe", "Fe", "Fe", "Fe", "Fe", "Si", "Si", "Si", "Si", "Si", "Si", "Si", "Si", "Si", "Si"], "cartesian_positions_angstrom": [[-11.34, 5.421, -14.592], [-10.044, 3.125, -14.614], [-1.285, 4.308, -14.531], [-6.282, 1.922, -14.53], [-2.567, 0.793, -14.516], [-0.075, 1.941, -14.515], [-7.562, 4.329, -14.479], [-5.025, 5.517, -14.48], [-3.795, 3.119, -14.495], [-8.79, 0.728, -14.496], [-10.716, 1.316, -13.442], [-11.913, 3.696, -13.321], [-0.672, 6.064, -13.308], [-9.504, 4.861, -13.255], [-3.14, 4.926, -13.276], [-5.649, 3.707, -13.294], [-8.188, 2.536, -13.339], [-6.895, 6.084, -13.203], [-1.94, 2.549, -13.254], [-4.422, 1.372, -13.124], [-11.306, 5.685, -11.721], [-10.107, 2.845, -11.675], [-3.691, 3.234, -11.621], [-1.022, 4.073, -11.629], [-5.127, 5.444, -11.612], [-8.145, 5.224, -11.389], [-6.523, 2.068, -11.529], [-2.338, 0.767, -11.439], [-12.311, 4.818, -9.518], [-4.372, 4.443, -9.447], [-8.333, 4.511, -9.062], [-10.457, 3.292, -9.117], [-6.345, 3.111, -9.068], [-2.098, 1.76, -7.6], [-3.942, 5.839, -7.266], [-0.193, 5.924, -7.248], [-8.346, 5.964, -7.119], [-10.514, 1.471, -7.287], [-6.156, 1.379, -7.207], [-8.351, 4.429, -5.22], [-10.439, 3.055, -5.22], [-4.176, 4.429, -5.22], [-6.264, 3.055, -5.22], [-12.527, 4.429, -5.22], [-2.088, 3.055, -5.22], [-8.351, 5.803, -3.132], [-10.439, 1.476, -3.132], [-4.176, 5.803, -3.132], [-6.264, 1.476, -3.132], [-12.527, 5.803, -3.132], [-2.088, 1.476, -3.132], [-8.351, 4.429, -1.044], [-10.439, 3.055, -1.044], [-4.176, 4.429, -1.044], [-6.264, 3.055, -1.044], [-12.527, 4.429, -1.044], [-2.088, 3.055, -1.044], [-8.351, 5.803, 1.044], [-10.439, 1.476, 1.044], [-4.176, 5.803, 1.044], [-6.264, 1.476, 1.044], [-12.527, 5.803, 1.044], [-2.088, 1.476, 1.044], [-8.351, 4.429, 3.132], [-10.439, 3.055, 3.132], [-4.176, 4.429, 3.132], [-6.264, 3.055, 3.132], [-12.527, 4.429, 3.132], [-2.088, 3.055, 3.132], [-8.351, 5.803, 5.22], [-10.439, 1.476, 5.22], [-4.176, 5.803, 5.22], [-6.264, 1.476, 5.22], [-12.527, 5.803, 5.22], [-2.088, 1.476, 5.22], [-0.006, 4.389, 7.23], [-8.282, 4.416, 7.3], [-4.242, 4.441, 7.32], [-10.376, 3.094, 7.268], [-2.149, 3.101, 7.278], [-6.27, 2.92, 7.423], [-12.523, 5.942, 9.116], [-10.328, 1.361, 9.236], [-4.36, 5.93, 9.335], [-2.155, 1.469, 9.317], [-8.125, 5.795, 9.372], [-6.29, 1.714, 9.794], [-12.495, 4.513, 11.087], [-10.53, 3.069, 11.116], [-2.085, 3.282, 11.147], [-3.95, 4.796, 11.551], [-8.526, 4.333, 11.582], [-12.362, 5.227, 13.416], [-6.548, 0.778, 13.435], [-10.774, 2.064, 13.558], [-5.232, 4.07, 13.632], [-9.353, 5.448, 13.633], [-1.79, 2.85, 13.708], [-2.995, 5.695, 13.748], [-7.966, 3.263, 13.887], [-8.623, 1.399, 15.077], [-6.194, 2.57, 15.236], [-11.108, 6.087, 15.232], [-1.197, 4.867, 15.281], [-4.909, 6.062, 15.332], [-7.382, 4.938, 15.313], [-9.849, 3.705, 15.315], [-3.612, 3.704, 15.345], [-12.403, 2.541, 15.378], [-2.41, 1.321, 15.468], [-11.79, 4.34, 16.511], [-0.489, 0.732, 16.526], [-9.26, 5.529, 16.514], [-4.299, 1.943, 16.529], [-6.776, 0.823, 16.54], [-10.495, 1.926, 16.554], [-5.512, 4.304, 16.554], [-8.015, 3.124, 16.542], [-3.04, 5.428, 16.615], [-1.742, 3.132, 16.638], [-0.492, 0.752, 18.901], [-11.769, 4.32, 18.893], [-10.513, 1.943, 18.91], [-3.008, 5.483, 18.944], [-1.755, 3.132, 18.953], [-6.778, 0.778, 18.911], [-5.526, 4.304, 18.916], [-4.282, 1.952, 18.907], [-9.272, 5.5, 18.895], [-8.018, 3.124, 18.91], [-1.124, 4.901, 20.325], [-12.396, 2.539, 20.298], [-11.144, 6.083, 20.306], [-3.642, 3.713, 20.322], [-2.382, 1.354, 20.313], [-7.398, 4.903, 20.298], [-6.15, 2.536, 20.319], [-4.894, 6.079, 20.31], [-9.896, 3.722, 20.295], [-8.647, 1.359, 20.314], [-0.497, 0.771, 21.675], [-11.772, 4.311, 21.675], [-10.523, 1.951, 21.677], [-3.01, 5.489, 21.682], [-1.754, 3.124, 21.68], [-6.771, 0.763, 21.682], [-5.521, 4.308, 21.681], [-4.265, 1.942, 21.681], [-9.273, 5.49, 21.677], [-8.024, 3.133, 21.68], [-0.499, 0.763, 24.012], [-11.771, 4.313, 24.016], [-10.52, 1.946, 24.02], [-3.011, 5.484, 24.017], [-1.756, 3.126, 24.015], [-6.772, 0.768, 24.023], [-5.52, 4.306, 24.021], [-4.267, 1.946, 24.018], [-9.27, 5.494, 24.021], [-8.021, 3.128, 24.023], [-1.127, 4.896, 25.381], [-12.397, 2.538, 25.372], [-11.143, 6.08, 25.399], [-3.641, 3.716, 25.388], [-2.387, 1.351, 25.374], [-7.395, 4.9, 25.39], [-6.146, 2.538, 25.399], [-4.896, 6.079, 25.382], [-9.894, 3.719, 25.387], [-8.645, 1.359, 25.402], [-0.5, 0.768, 26.749], [-11.768, 4.293, 26.802], [-10.516, 1.956, 26.811], [-3.025, 5.493, 26.791], [-1.753, 3.12, 26.756], [-6.766, 0.763, 26.805], [-5.524, 4.316, 26.793], [-4.269, 1.943, 26.785], [-9.265, 5.483, 26.792], [-8.021, 3.134, 26.811]]}}, {"contact_face": "(101)", "contact_strains_percent": [3.7, 2.4], "area_angstrom2": 49.3, "formula": "As12Fe19Ga26Sb13Si30", "electron_barrier_eV": 0.16, "hole_barrier_eV": 0.25, "interface_energy_J_per_m2": 1.3, "rough_electron_barriers_at_the_semiconductors_upper_and_lower_faces_from_the_field_in_its_middle_eV": [-0.04, 0.36], "k_mesh": [4, 4, 1], "largest_force_eV_per_angstrom": 0.091, "relaxation_settled": true, "thickest_mixed_layer_angstrom": 0.0, "contact_atoms": 49, "contact_atoms_over_3.6_angstrom_from_the_semiconductors": 29, "structure_from_the_learned_potential": {"lattice_angstrom": [[0.0, 5.905, 0.0], [-8.351, 0.0, 0.0], [0.003, -2.389, 38.678]], "species": ["Si", "Si", "Si", "Fe", "Fe", "Fe", "Si", "Si", "Si", "Fe", "Si", "Si", "Si", "Fe", "Fe", "Fe", "Ga", "Ga", "Sb", "Ga", "Ga", "As", "As", "Ga", "Sb", "Ga", "Sb", "As", "Ga", "As", "Ga", "Ga", "Sb", "Ga", "Sb", "As", "Ga", "As", "Ga", "Ga", "Sb", "Ga", "Sb", "As", "Ga", "As", "Ga", "Ga", "Sb", "Ga", "Sb", "As", "As", "Ga", "Ga", "Ga", "Ga", "Sb", "Sb", "As", "As", "Ga", "Ga", "Ga", "Ga", "Sb", "Sb", "Fe", "Fe", "Fe", "Si", "Si", "Si", "Si", "Si", "Si", "Fe", "Fe", "Fe", "Si", "Si", "Si", "Si", "Si", "Si", "Fe", "Fe", "Fe", "Si", "Si", "Si", "Si", "Si", "Si", "Fe", "Fe", "Fe", "Si", "Si", "Si"], "cartesian_positions_angstrom": [[-3.488, 5.022, -14.804], [-0.699, 5.021, -14.788], [-6.277, 5.062, -14.78], [-7.645, 3.165, -14.396], [-4.891, 3.169, -14.39], [-2.087, 3.175, -14.334], [-6.276, 1.35, -13.784], [-3.464, 1.369, -13.717], [-0.706, 1.356, -13.644], [-2.114, 5.446, -13.02], [-6.259, 3.788, -12.498], [-3.443, 3.665, -12.449], [-0.762, 3.705, -12.388], [-4.917, 1.994, -12.043], [-7.599, 2.032, -12.018], [-2.09, 1.916, -11.883], [-6.356, 5.988, -11.573], [-0.551, 6.143, -11.002], [-3.602, 6.073, -10.939], [-6.42, 2.876, -9.87], [-2.014, 2.928, -9.678], [-0.045, 4.461, -9.248], [-4.183, 4.26, -9.129], [-8.342, 5.857, -7.238], [-6.265, 1.56, -7.433], [-4.184, 5.86, -7.232], [-2.081, 1.519, -7.364], [-4.176, 4.429, -5.22], [-6.264, 3.055, -5.22], [-8.351, 4.429, -5.22], [-2.088, 3.055, -5.22], [-4.176, 5.803, -3.132], [-6.264, 1.476, -3.132], [-8.351, 5.803, -3.132], [-2.088, 1.476, -3.132], [-4.176, 4.429, -1.044], [-6.264, 3.055, -1.044], [-8.351, 4.429, -1.044], [-2.088, 3.055, -1.044], [-4.176, 5.803, 1.044], [-6.264, 1.476, 1.044], [-8.351, 5.803, 1.044], [-2.088, 1.476, 1.044], [-4.176, 4.429, 3.132], [-6.264, 3.055, 3.132], [-8.351, 4.429, 3.132], [-2.088, 3.055, 3.132], [-4.176, 5.803, 5.22], [-6.264, 1.476, 5.22], [-8.351, 5.803, 5.22], [-2.088, 1.476, 5.22], [-4.179, 4.407, 7.268], [-8.351, 4.408, 7.269], [-6.265, 3.034, 7.331], [-2.089, 3.03, 7.342], [-4.191, 5.816, 9.287], [-8.343, 5.816, 9.289], [-2.091, 1.452, 9.466], [-6.267, 1.497, 9.479], [-4.159, 4.402, 11.308], [-0.015, 4.402, 11.31], [-2.088, 3.062, 11.566], [-6.262, 3.04, 11.658], [-3.682, 5.693, 13.305], [-0.506, 5.692, 13.305], [-6.267, 1.831, 14.067], [-2.091, 2.426, 14.212], [-2.091, 6.025, 15.105], [-4.92, 5.936, 15.231], [-7.612, 5.935, 15.231], [-6.266, 4.139, 15.462], [-3.476, 4.21, 15.549], [-0.706, 4.211, 15.55], [-0.702, 0.675, 16.829], [-3.48, 0.674, 16.831], [-6.265, 0.622, 16.959], [-7.657, 4.578, 17.445], [-4.876, 4.581, 17.446], [-2.092, 4.691, 17.44], [-0.712, 2.792, 17.897], [-3.465, 2.794, 17.897], [-6.264, 2.781, 17.903], [-6.268, 5.238, 19.215], [-0.688, 5.258, 19.199], [-3.494, 5.258, 19.2], [-7.661, 3.363, 19.753], [-2.09, 3.373, 19.739], [-4.873, 3.363, 19.753], [-6.265, 1.499, 20.245], [-0.684, 1.491, 20.238], [-3.492, 1.493, 20.236], [-6.267, 3.963, 21.536], [-0.714, 3.952, 21.557], [-3.468, 3.951, 21.555], [-7.656, 2.12, 22.049], [-2.09, 2.047, 22.014], [-4.88, 2.116, 22.05], [-6.268, 0.206, 22.537], [-0.714, 0.172, 22.584], [-3.457, 0.177, 22.577]]}, "structure_relaxed_in_r2scan": {"lattice_angstrom": [[0.0, 5.905, 0.0], [-8.351, 0.0, 0.0], [0.003, -2.382, 38.759]], "species": ["Si", "Si", "Si", "Fe", "Fe", "Fe", "Si", "Si", "Si", "Fe", "Si", "Si", "Si", "Fe", "Fe", "Fe", "Ga", "Ga", "Sb", "Ga", "Ga", "As", "As", "Ga", "Sb", "Ga", "Sb", "As", "Ga", "As", "Ga", "Ga", "Sb", "Ga", "Sb", "As", "Ga", "As", "Ga", "Ga", "Sb", "Ga", "Sb", "As", "Ga", "As", "Ga", "Ga", "Sb", "Ga", "Sb", "As", "As", "Ga", "Ga", "Ga", "Ga", "Sb", "Sb", "As", "As", "Ga", "Ga", "Ga", "Ga", "Sb", "Sb", "Fe", "Fe", "Fe", "Si", "Si", "Si", "Si", "Si", "Si", "Fe", "Fe", "Fe", "Si", "Si", "Si", "Si", "Si", "Si", "Fe", "Fe", "Fe", "Si", "Si", "Si", "Si", "Si", "Si", "Fe", "Fe", "Fe", "Si", "Si", "Si"], "cartesian_positions_angstrom": [[-3.477, 4.997, -14.834], [-0.709, 5.007, -14.823], [-6.278, 5.063, -14.789], [-7.655, 3.16, -14.411], [-4.881, 3.157, -14.411], [-2.089, 3.154, -14.349], [-6.278, 1.356, -13.811], [-3.49, 1.378, -13.699], [-0.699, 1.368, -13.644], [-2.127, 5.467, -13.054], [-6.273, 3.788, -12.509], [-3.433, 3.666, -12.464], [-0.773, 3.705, -12.408], [-4.928, 2.023, -12.041], [-7.606, 2.041, -12.026], [-2.101, 1.913, -11.881], [-6.358, 5.996, -11.578], [-0.55, 6.109, -11.046], [-3.607, 6.077, -10.938], [-6.391, 2.869, -9.864], [-2.006, 2.912, -9.655], [-0.038, 4.449, -9.246], [-4.163, 4.237, -9.112], [-8.335, 5.85, -7.229], [-6.263, 1.559, -7.435], [-4.184, 5.857, -7.222], [-2.073, 1.508, -7.359], [-4.176, 4.429, -5.22], [-6.264, 3.055, -5.22], [-8.351, 4.429, -5.22], [-2.088, 3.055, -5.22], [-4.176, 5.803, -3.132], [-6.264, 1.476, -3.132], [-8.351, 5.803, -3.132], [-2.088, 1.476, -3.132], [-4.176, 4.429, -1.044], [-6.264, 3.055, -1.044], [-8.351, 4.429, -1.044], [-2.088, 3.055, -1.044], [-4.176, 5.803, 1.044], [-6.264, 1.476, 1.044], [-8.351, 5.803, 1.044], [-2.088, 1.476, 1.044], [-4.176, 4.429, 3.132], [-6.264, 3.055, 3.132], [-8.351, 4.429, 3.132], [-2.088, 3.055, 3.132], [-4.176, 5.803, 5.22], [-6.264, 1.476, 5.22], [-8.351, 5.803, 5.22], [-2.088, 1.476, 5.22], [-4.18, 4.404, 7.265], [-8.349, 4.404, 7.265], [-6.265, 3.03, 7.336], [-2.089, 3.03, 7.349], [-4.195, 5.809, 9.28], [-8.338, 5.809, 9.281], [-2.091, 1.433, 9.466], [-6.266, 1.491, 9.478], [-4.171, 4.385, 11.287], [-0.01, 4.385, 11.287], [-2.09, 3.047, 11.561], [-6.266, 3.024, 11.656], [-3.639, 5.645, 13.287], [-0.546, 5.643, 13.286], [-6.267, 1.847, 14.064], [-2.091, 2.436, 14.234], [-2.092, 6.026, 15.099], [-4.933, 5.928, 15.186], [-7.602, 5.928, 15.185], [-6.267, 4.133, 15.425], [-3.474, 4.234, 15.528], [-0.709, 4.234, 15.528], [-0.688, 0.685, 16.793], [-3.495, 0.686, 16.793], [-6.268, 0.619, 16.943], [-7.657, 4.609, 17.426], [-4.878, 4.61, 17.427], [-2.092, 4.688, 17.414], [-0.714, 2.802, 17.886], [-3.469, 2.801, 17.886], [-6.268, 2.794, 17.886], [-6.267, 5.245, 19.204], [-0.693, 5.261, 19.182], [-3.49, 5.262, 19.182], [-7.662, 3.364, 19.755], [-2.092, 3.393, 19.75], [-4.872, 3.361, 19.755], [-6.267, 1.5, 20.268], [-0.685, 1.504, 20.248], [-3.497, 1.504, 20.25], [-6.268, 3.974, 21.548], [-0.714, 3.956, 21.574], [-3.468, 3.96, 21.568], [-7.658, 2.122, 22.095], [-2.09, 2.043, 22.051], [-4.874, 2.132, 22.104], [-6.271, 0.223, 22.579], [-0.715, 0.182, 22.628], [-3.462, 0.186, 22.619]]}}], "notes_on_the_results": {"notes": ["at electron barriers under 0.19 eV the Fermi level is inside r²SCAN's own conduction band, whose electrons may hold the barrier up", "the search could add or remove atoms at the chemical potentials given, as if from a reservoir, and the interface energy includes what that gained; had the two crystals been their only source, with pure elements left over or the alloy's proportions shifted, the same cells would give 1.78 J/m², or less if those elements reacted in turn"]}, "run_times": ["structure search with the learned potential PET-MAD, 5 runs (100 to 248 atoms): 528 to 1,339 s each on 16 vCPUs (AMD EPYC).", "r²SCAN relaxation in our DFT code, 2 runs (100 to 180 atoms): 106 to 456 s each on 16 vCPUs (Intel Xeon).", "r²SCAN single point in our DFT code (180 atoms): 1,037 s on 16 vCPUs (AMD EPYC).", "r²SCAN single point in our DFT code (100 atoms): 208 s on 16 vCPUs (Intel Xeon)."]}